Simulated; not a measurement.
{"formula": "YAuSn", "space_group": "P6_3mc", "property": "Seebeck coefficient against doping and temperature", "of": {"carriers": "electrons"}, "method": {"name": "Boltzmann equation at a constant relaxation time, on r²SCAN's bands with spin–orbit coupling", "program": "The DFT code and BoltzTraP2 26.3.1", "known_error": "In our tests on six undoped semimetals at 300 K, it had the wrong sign in four, and missed the measured coefficients by 9 to 177 μV/K. In later tests with the DFT code on ScAs and WSi₂, whose bands overlap by over 1 eV, it had the right signs, and missed their small coefficients by up to 7 μV/K. Our only test on a doped crystal whose bands overlap by over 0.1 eV in r²SCAN was Cu₃SbSe₄, which is really a semiconductor, and there it missed measured coefficients by up to 340 μV/K."}, "notes": ["BoltzTraP2 interpolated the bands from 671 k-points that symmetry leaves distinct, and misses further points near the edges by about 2 meV.", "Each mass is that of one parabolic band with as many electrons and the same conductivity or Seebeck coefficient. Those are of the electrons alone, and count the undoped crystal's own among them.", "The values without an axis are for grains of all orientations side by side.", "While one sign of carrier conducts, the coefficient depends on how the relaxation time changes with energy, and not on its length. The second set of values has scattering in proportion to the density of states, which in doped crystals missed measurements by more, nearly always falling short, and sometimes had the wrong sign. Among undoped semimetals it had the measured sign in CoSi, NbP, NbAs, TaAs and ScAs, but on r²SCAN's bands not in Fe₂VAl.", "Doping only moves the Fermi level in the static crystal's bands, which is crude at 10²¹ per cm³. Phonon drag and polarons are left out, and whether the crystal can be so doped or so heated isn't calculated.", "The remaining notes are on the crystal's structure and ground state.", "A real form can lie above another if it is made at high pressure or temperature. DFT can also misrank two forms, as r²SCAN puts rutile above anatase, and hcp Co above bcc."], "caution": "Some of these results are doubtful; see the notes after them.", "values": {"net_doping_per_cm3": [1e+18, 1e+19, 1e+20, 1e+21], "seebeck_coefficient_microvolt_per_K": {"300 K": [-17, -18, -21, -33], "600 K": [-20, -21, -27, -52], "900 K": [-19, -19, -26, -59]}, "seebeck_coefficient_with_scattering_by_density_of_states_microvolt_per_K": {"300 K": [99, 98, 91, 32], "600 K": [93, 94, 103, 99], "900 K": [67, 68, 77, 110]}, "seebeck_coefficient_by_axis_microvolt_per_K": {"a": {"300 K": [-13, -14, -17, -26], "600 K": [-13, -14, -19, -39], "900 K": [-10, -10, -15, -42]}, "c": {"300 K": [-39, -40, -45, -60], "600 K": [-59, -61, -72, -97], "900 K": [-64, -65, -78, -116]}}, "conductivity_over_relaxation_time_1e18_per_ohm_m_s": {"300 K": [43, 43, 45, 63], "600 K": [45, 45, 47, 63], "900 K": [49, 49, 50, 64]}, "conductivity_over_relaxation_time_by_axis_1e18_per_ohm_m_s": {"a": {"300 K": [55, 55, 57, 75], "600 K": [58, 58, 59, 74], "900 K": [62, 62, 62, 74]}, "c": {"300 K": [19, 19, 21, 40], "600 K": [21, 21, 22, 42], "900 K": [24, 24, 25, 43]}}, "undoped_seebeck_coefficient_microvolt_per_K": {"300 K": -17, "600 K": -20, "900 K": -18}, "undoped_seebeck_coefficient_with_scattering_by_density_of_states_microvolt_per_K": {"300 K": 99, "600 K": 93, "900 K": 66}, "undoped_seebeck_coefficient_by_axis_microvolt_per_K": {"a": {"300 K": -13, "600 K": -13, "900 K": -10}, "c": {"300 K": -39, "600 K": -59, "900 K": -64}}, "undoped_conductivity_over_relaxation_time_1e18_per_ohm_m_s": {"300 K": 43, "600 K": 45, "900 K": 49}, "undoped_conductivity_over_relaxation_time_by_axis_1e18_per_ohm_m_s": {"a": {"300 K": 55, "600 K": 58, "900 K": 62}, "c": {"300 K": 19, "600 K": 21, "900 K": 24}}, "undoped_carriers_of_each_sign_per_cm3": {"300 K": 2.2e+20, "600 K": 2.5e+20, "900 K": 3e+20}, "fermi_level_above_the_conduction_band_bottom_eV": {"300 K": [0.06, 0.06, 0.08, 0.17], "600 K": [0.03, 0.03, 0.05, 0.15], "900 K": [-0.02, -0.01, 0.01, 0.13]}, "conductivity_mass_in_electron_masses": {"300 K": [0.64, 0.64, 0.67, 0.86], "600 K": [0.77, 0.77, 0.78, 0.91], "900 K": [0.87, 0.87, 0.88, 0.96]}, "seebeck_mass_in_electron_masses": {"300 K": [1.9, 1.9, 1.9, 2.6], "600 K": [2.2, 2.2, 2.2, 2.5], "900 K": [2.3, 2.3, 2.3, 2.3]}, "highest_power_factor_over_relaxation_time_1e10_W_per_m_K2_s": {"300 K": 6.8, "600 K": 17, "900 K": 22}, "doping_at_that_power_factor_per_cm3": {"300 K": 1e+21, "600 K": 1e+21, "900 K": 1e+21}, "seebeck_coefficient_at_that_power_factor_microvolt_per_K": {"300 K": -33, "600 K": -52, "900 K": -59}, "overlap_of_these_bands_eV": 0.65}, "structure": {"cell": {"a": 4.669, "c": 7.481}, "sites": [["Y", "2a", 0, 0, 0], ["Au", "2b", "1/3", "2/3", 0.1712], ["Sn", "2b", "1/3", "2/3", 0.775]], "relaxed_in": "r²SCAN", "starting_structure": "a measured one from the Crystallography Open Database"}, "ground_state": {"method": "r²SCAN", "program": "dft", "energy_above_hull_meV_per_atom": 51, "magnetic_order": "none"}, "notes_on_the_results": {"notes": ["The undoped crystal's own electrons and holes change the coefficient by 10 μV/K or more up to 10²¹ per cm³ at 300 K, up to 10²¹ at 600 K and up to 10²¹ at 900 K, and the second set's often at heavier doping and lower temperature too. Those values hang on the overlap, and on giving electrons and holes the same relaxation time. r²SCAN can close a real gap. HSE06 gives these bands no gap.", "The bands have an overlap of 0.65 eV, against an overlap of 0.69 eV without spin–orbit coupling. A narrow gap or an overlap can change much with the method, and these results with it.", "Within 0.3 eV of their bottom, the conduction bands have minima at M (3 valleys). Valleys with a barrier of under 15 meV between them count as one.", "If the real crystal has a gap, even HSE06 may leave it too narrow or closed, since the structure was relaxed without one, which can move the bonds that set it.", "The undoped values hang on the overlap, and the coefficient above all on the assumption that electrons and holes have the same relaxation time. At 300, 600 and 900 K the two sets disagree even in its sign, so the bands alone don't settle it.", "The highest power factor is sought among the dopings of 10¹⁷ to 10²¹ per cm³ that give the coefficient the carriers' own sign, and leave the Fermi level within 0.5 eV of the overlap. At 300, 600 and 900 K it is still rising at one of those limits. At 300, 600 and 900 K its coefficient is under 100 μV/K in size, so the carriers' own conduction of heat would leave a poor thermoelectric.", "The remaining notes are on the crystal's structure and ground state.", "The crystal lies 51 meV per atom above another structure of this formula, one built by analogy with a form of HoAuSn, in space group F-43m."]}, "run_times": {"this_property": ["r²SCAN+SOC single point with band energies, 4 runs (6 atoms, 486 k-points): from 16 s (bands at 30 k-points) to 43 s (bands at 245 k-points) on 16 vCPUs (AMD EPYC), summing to 2.3 min.", "BoltzTraP2, band interpolation and Boltzmann transport (6 atoms, 20 bands, 671 irreducible k-points): 36 s on 4 vCPUs (Intel Xeon).", "BoltzTraP2, band interpolation and search for valleys (6 atoms, 20 bands, 671 irreducible k-points): 26 s on 4 vCPUs (Intel Xeon).", "Together these used 41 vCPU-minutes."]}}